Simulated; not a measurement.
{"formula": "Zn2GaSbO6", "space_group": "R3", "property": "effective masses", "method": {"name": "r²SCAN without spin–orbit coupling or phonons, as the bare bands' conductivity masses, averaged over each edge's carriers at 300 K", "program": "The DFT code and BoltzTraP2 26.3.1", "known_error": "We have no test on bands as narrow as its holes', whose masses depend strongly on the functional, and whose real carriers often hop as small polarons, while in our tests the electrons' masses of 12 semiconductors were 8% off HSE06's."}, "notes": ["A carrier's mass is the harmonic mean over directions.", "The distance to the next band is the least at one k-point, among the states within 0.1 eV of the edge.", "The remaining notes are on the crystal's structure and ground state.", "The gap of an oxide of Zn, Cd, In or tetravalent Sn in r²SCAN is often half the real one."], "structure": {"cell": {"a": 5.153, "c": 13.606}, "sites": [["Zn", "3a", 0, 0, 0], ["Zn", "3a", 0, 0, 0.4988], ["Ga", "3a", 0, 0, 0.2207], ["Sb", "3a", 0, 0, 0.7173], ["O", "9b", 0.0441, 0.3502, 0.7903], ["O", "9b", 0.0438, 0.6926, 0.2902]], "relaxed_in": "r²SCAN", "starting_structure": "a calculated one from the Alexandria database"}, "values": {"electron_mass_mₑ": 0.25, "electron_density_of_states_mass_mₑ": 0.25, "effective_density_of_conduction_states_at_300_K_per_cm3": 3e+18, "conduction_bottom_at": "Γ", "distance_to_the_next_conduction_band_eV": 4.31, "hole_mass_mₑ": 3.4, "hole_masses_by_direction_mₑ": {"in the ab plane": 2.8, "along c": 5.4}, "hole_density_of_states_mass_mₑ": 7.0, "effective_density_of_valence_states_at_300_K_per_cm3": 4.7e+20, "valence_top_at": "Γ", "distance_to_the_next_valence_band_eV": 0.0}, "ground_state": {"method": "r²SCAN", "program": "dft", "energy_above_hull_meV_per_atom": 42, "magnetic_order": "none"}, "run_times": {"this_property": ["r²SCAN single point with band energies, 2 runs (10 atoms, 98 k-points): 10 s (bands at 1 k-point) and 20 s (bands at 90 k-points) on 4 vCPUs (AMD EPYC).", "r²SCAN single point with band energies, 4 runs (10 atoms, 98 k-points): from 9 s (bands at 320 k-points) to 12 s (bands at 266 k-points) on 16 vCPUs (AMD EPYC), summing to 42 s.", "BoltzTraP2, band interpolation and Boltzmann transport (10 atoms, 5 bands, 620 irreducible k-points): 13 s on 4 vCPUs (AMD EPYC).", "Together these used 14 vCPU-minutes."]}}